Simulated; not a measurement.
{"formula": "Sr2FeHfO6", "space_group": "Fm-3m", "property": "magnetic ordering temperature, exchange couplings and magnons", "method": {"name": "r²SCAN linear response, with a classical Monte Carlo", "program": "The DFT code and UppASD 6.0.2"}, "notes": ["The spins are turned slightly, with all the electrons free to relax, and the energy is mapped on E = −Σ J e·e over pairs of unit vectors, so a positive J favours parallel spins.", "The response leaves out the U with which the crystal was relaxed.", "The Curie–Weiss temperature is much rougher than an ordering temperature, and can have the wrong sign where couplings compete.", "A coupling's neighbours are the number of such pairs that an atom of its first site has, on average.", "The values leave out spin–orbit coupling.", "The remaining notes are on the crystal's structure and ground state.", "r²SCAN+U can choose the wrong magnetic order, or give one to a crystal that really has none."], "caution": "Some of these results are doubtful; see the notes after them.", "values": {"neel_temperature_K": 385, "mean_field_temperature_K": 508, "curie_weiss_temperature_K": 386, "model_keeps_the_order": true, "magnon_bandwidth_meV": 128, "fastest_magnon_speed_km_per_s": 16, "mean_spins_with_what_they_induce_μB": {"Fe": 3.99}, "chief_couplings": [{"pair": "Fe–Fe", "distance_Å": 5.63, "neighbours": 12, "spins": "67% opposed", "J_meV": -2.0}, {"pair": "Fe–Fe", "distance_Å": 7.96, "neighbours": 6, "spins": "parallel", "J_meV": 20.6}, {"pair": "Fe–Fe", "distance_Å": 11.26, "neighbours": 12, "spins": "parallel", "J_meV": -0.03}]}, "structure": {"cell": {"a": 7.963}, "sites": [["Sr", "8c", 0.25, 0.25, 0.25], ["Fe", "4a", 0, 0, 0], ["Hf", "4b", 0.5, 0.5, 0.5], ["O", "24e", 0.2433, 0, 0]], "relaxed_in": "r²SCAN+U (U = 2.5 eV on Fe)", "starting_structure": "a calculated one from the Materials Project"}, "ground_state": {"method": "r²SCAN+U", "program": "dft", "energy_above_hull_meV_per_atom": 54, "magnetic_order": "antiferromagnetic"}, "notes_on_the_results": {"notes": ["An oxide or a halide without a gap is often a false metal, whose couplings can be far from the real crystal's.", "In this calculation it is a metal.", "All of one atom's couplings add up to: Fe +131 meV. In such a sum each counts as positive where it favours this order. The model fades them out between 12 and 24 Å, and each sum is of the faded ones, though the chief couplings are given whole. In the model, parallel spins lie 16 meV per spin above this order, with the structure held.", "In the model this order is stable against every small turn, so no spiral, canting or other order lies lower. But the DFT code, with all the couplings that its k-mesh gives and none faded out, warned that the order is unstable. So it is doubtful that the order holds, though the model keeps it.", "The magnons are from linear spin-wave theory without anisotropy. The higher magnons would be broadened by the electrons' spin flips.", "The response is on a k-mesh of 567 points, with a smearing of 0.1 eV.", "A metal's distant couplings converge slowly. In our test on 142 metals of up to 16 atoms, by the force theorem, a k-mesh 1.5 times as fine, with the couplings faded out by 36 Å, changed the mean-field temperature by a median 1%. It changed those stiffnesses and magnon speeds that we would give as values by a median 3%, and one in ten by over 14%, and it reversed the order's stability against small turns in 9 of the metals.", "The remaining notes are on the crystal's structure and ground state.", "Another structure of this formula, one from the Materials Project in space group C2/m, lies 8 meV per atom below the crystal.", "The Fe ions lie on a symmetry axis and, by a rough count from the net moment, may have their d level partly filled, and no run started from a Jahn–Teller distortion that alternates from ion to ion. So r²SCAN+U could have missed a gap that needs such a distortion, or an order of the orbitals or charges.", "The crystal comes out as a metal with its U, which suits insulators: a U favours moments, and an order of charges or orbitals that would open a gap can be missed."]}, "run_times": {"this_property": ["r²SCAN single point (20 atoms, 64 k-points, spin-polarised, light settings): 40 s on 4 vCPUs (AMD EPYC).", "r²SCAN single point with exchange couplings (20 atoms, 567 k-points, spin-polarised): 6.1 min on 8 vCPUs (Intel Xeon).", "UppASD, classical Heisenberg Monte Carlo temperature scan with the model's ground state and spin waves (2 spins and 458 couplings per cell, supercells of some thousands of spins): 2.6 min on 2 vCPUs (AMD EPYC).", "Together these used 56 vCPU-minutes."]}}